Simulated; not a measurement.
{"material": "an amorphous solid of 24.0% Y₂O₃, 21.0% Al₂O₃, 55.0% SiO₂ by moles", "nominal_atomic_percent": {"Al": 10.77, "O": 62.82, "Si": 14.1, "Y": 12.31}, "how_its_cells_were_made": "The learned potential PET-MAD-S 1.6 cooled 6 melts of about 100 atoms (starting temperature 3700 to 4200 K) at 80 to 93 K/ps, with its pressure corrected to DFT's, to 45% of their starting temperature, and then to 300 K in a few ps. VASP, in r²SCAN+rVV10 without spin, then relaxed each glass's atoms and volume at 0 K. Springs kept the hot anions from pairing. So fast a quench leaves more disorder than a real glass has, and the composition may really crystallise or unmix.", "cell": "Number 4 of 6. One cell's values scatter about the glass's.", "atoms_in_the_cell": {"Al": 11, "O": 64, "Si": 14, "Y": 13}, "structure": {"method": "A learned potential's quench, last relaxed in r²SCAN+rVV10 by our DFT code.", "cubic_cell_side_angstrom": 10.896, "positions_angstrom": {"Al": [[3.92, 4.91, 6.82], [7.65, 7.13, 5.27], [2.28, 6.66, 4.75], [6.66, 1.32, 3.01], [0.12, 7.03, 8.87], [7.05, 0.65, 0.52], [4.21, 10.82, 3.37], [1.13, 3.92, 5.69], [9.62, 5.37, 6.6], [4.35, 6.42, 0.94], [1.32, 7.67, 2.03]], "O": [[4.56, 9.1, 2.95], [6.39, 2.08, 1.43], [3.93, 6.63, 4.06], [2.07, 1.69, 0.23], [0.06, 2.75, 9.68], [7.6, 2.85, 5.9], [2.0, 3.48, 4.15], [1.27, 5.96, 9.6], [7.05, 8.32, 6.49], [7.95, 5.78, 6.32], [9.53, 1.71, 7.67], [6.62, 4.05, 10.32], [8.24, 1.96, 3.65], [7.98, 7.78, 0.89], [1.22, 1.01, 2.89], [0.02, 3.24, 2.34], [6.52, 7.51, 3.94], [3.1, 4.54, 8.34], [4.27, 9.98, 9.47], [3.54, 3.02, 2.07], [6.5, 1.3, 9.76], [3.36, 7.24, 8.67], [2.9, 7.35, 1.36], [9.35, 4.31, 8.02], [8.93, 5.35, 1.12], [7.02, 10.68, 2.11], [1.56, 9.24, 10.82], [6.65, 10.87, 7.16], [5.28, 5.45, 2.02], [9.62, 7.0, 9.91], [7.84, 10.3, 4.79], [4.31, 2.46, 10.44], [9.18, 7.72, 4.6], [9.06, 9.99, 7.01], [6.17, 3.34, 3.66], [1.22, 6.5, 3.4], [5.4, 0.89, 4.18], [3.79, 1.32, 7.84], [0.83, 3.26, 7.33], [10.5, 7.3, 1.58], [10.08, 10.48, 2.25], [8.28, 4.66, 3.72], [7.09, 9.8, 10.42], [4.38, 3.62, 5.77], [1.5, 9.27, 2.73], [3.77, 5.42, 10.57], [1.83, 0.12, 8.83], [1.96, 8.25, 5.5], [10.6, 4.88, 5.26], [0.54, 8.72, 8.41], [4.59, 8.61, 5.45], [3.01, 10.64, 4.67], [6.75, 7.33, 9.3], [5.75, 3.25, 8.18], [5.35, 7.89, 0.47], [2.38, 5.35, 5.9], [8.67, 1.22, 0.13], [0.07, 2.31, 4.91], [3.33, 9.7, 7.17], [5.26, 6.01, 7.15], [10.42, 10.68, 9.92], [3.95, 0.46, 1.65], [10.86, 10.35, 4.74], [10.5, 6.72, 7.23]], "Si": [[3.13, 9.38, 5.61], [5.8, 2.75, 9.74], [3.51, 1.93, 0.94], [0.5, 10.44, 3.2], [2.86, 5.87, 9.33], [0.84, 9.86, 9.54], [0.87, 2.49, 3.51], [3.39, 10.77, 8.39], [6.8, 8.22, 10.67], [4.96, 7.91, 3.99], [7.63, 3.34, 4.37], [7.55, 9.84, 6.32], [9.31, 6.81, 0.55], [10.33, 3.02, 8.22]], "Y": [[9.32, 1.1, 5.53], [6.99, 4.24, 1.59], [4.15, 4.26, 3.63], [10.63, 8.62, 6.15], [8.45, 0.26, 9.0], [3.59, 9.35, 0.62], [5.1, 8.11, 7.86], [2.28, 2.6, 9.09], [10.67, 1.43, 0.67], [10.26, 5.29, 3.05], [8.39, 9.2, 2.9], [5.5, 1.88, 6.39], [6.96, 5.17, 8.28]]}}, "density": {"method": "The volume that VASP's r²SCAN+rVV10 gave after the learned potential's quench.", "known_error": "It was 4% from the measured density (root mean square) in 45 oxide glasses and dense films.", "g_per_cm3": 3.68}, "thermal_conductivity": {"method": "Calculated by the harmonic theory of Allen and Feldman, in r²SCAN+rVV10 without spin, by our plane-wave PAW DFT code. That relaxed the cell's atoms again at its volume, to 0.003 eV/Å, and found its force constants by perturbation theory, at 500 eV and Γ. They were interpolated to 4×4×4 wavevectors, with the long-ranged forces of the Born charges. A mode's diffusivity sums its couplings to the others by the heat flux, and we gave that sum's delta function a Gaussian's standard deviation of 1.3 meV, which is four spacings of the lower half of the modes. The modes have Bose–Einstein statistics, and the structure is frozen at every temperature. Anharmonicity, the long free paths of sound waves, any electrons' heat and a film's interfaces are left out.", "known_error": "It usually reads low, and it failed its check on films. For about 55 bulk oxide glasses at room temperature, it gave a median 0.8 of the measured value, and 0.65 to 1.1 for eight in ten. About a quarter of those were measured as diffusivities, which we multiplied by our own heat capacities. For 19 oxide and nitride films the median was 0.8 too, but that range was 0.5 to 1.6, and it predicted the changes between one laboratory's films no better than assuming none. In–Zn and In–Ga–Zn oxides read 0.45 to 0.75, and no oxide of Hf or Zr could be checked. Other temperatures are nearly unchecked, and the cold values can be much lower still, as Si₃N₄'s was at 100 K.", "at_300_k_w_per_m_k": 0.827, "along_x_y_and_z_at_300_k_w_per_m_k": [0.806, 0.817, 0.858], "by_temperature_w_per_m_k": {"100 K": 0.425, "150 K": 0.586, "200 K": 0.695, "250 K": 0.772, "300 K": 0.827, "400 K": 0.9, "500 K": 0.943, "600 K": 0.971}}, "dielectric_response": {"method": "Perturbation theory in r²SCAN+rVV10 by our DFT code, on a shifted 2×2×2 mesh, with the ions' part from the harmonic modes at Γ. One soft mode can dominate that part in a cell.", "known_error": "These weren't themselves checked against measurements. In 356 oxide cells both constants were a median 2% above those of a method in VASP, whose static constant erred by about 25% against measured oxides. That one was 1.6 to 1.8 times too high for five of nine films with much La or Zr, and only 0.4 to 0.6 of the four highest measured constants, those of Nb₂O₅, SrTa₂O₆, LaLuO₃ and a bismuth borate.", "electronic_dielectric_constant": 2.97, "static_dielectric_constant": 9.37, "mean_born_charges_e": {"Al": 2.76, "O": -1.91, "Si": 3.16, "Y": 3.67}}, "run_times": ["r²SCAN+rVV10 relaxation, perturbation theory with a field and Allen–Feldman sums in our DFT code (102 atoms): 427 s on 16 vCPUs (AMD EPYC)."]}